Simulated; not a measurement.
{"formula": "Sr5NbN4F2", "space_group": "Amm2", "property": "electric field gradients and quadrupole couplings", "method": {"name": "r²SCAN", "program": "dft", "known_error": "In our tests on 74 crystals, none a known magnet or with a U, 83 quadrupole couplings lay typically 10% from the measured ones, but small ones can be far off, and in four salts with nearly degenerate d orbitals Fe's Mössbauer splittings were mostly 1.6 to 3 times too large."}, "notes": ["The gradients are for atoms at rest. Vzz is the tensor's principal value of largest size. A coupling is the size of eQVzz/h, for the isotope's tabulated quadrupole moment Q (Stone, IAEA, INDC(NDS)-0833, 2021). A site's number counts its element's sites in the structure's order.", "The gradients are those of the magnetic state, whose order, uneven filling of the orbitals or slight distortion can give a site a gradient or an asymmetry that the structure's symmetry forbids. Where it makes a site's atoms differ, the largest is given. An NQR line leaves out the hyperfine field of that order, which would split it.", "The remaining notes are on the crystal's structure and ground state.", "r²SCAN can choose the wrong magnetic order, or give one to a crystal that really has none."], "caution": "Some of these results are doubtful; see the notes after them.", "structure": {"cell": {"a": 7.379, "b": 10.075, "c": 6.094}, "sites": [["Sr", "2a", 0, 0, 0], ["Sr", "8f", 0.2716, 0.1768, 0.4974], ["Nb", "2b", 0.5, 0, 0.0069], ["N", "4c", 0.2867, 0, 0.1982], ["N", "4e", 0.5, 0.1602, 0.8193], ["F", "4d", 0, 0.2267, 0.7985]], "relaxed_in": "r²SCAN", "starting_structure": "a calculated one from the Alexandria database"}, "values": {"sites": {"Sr1": {"Vzz_1e21_V_per_m2": -10.1, "asymmetry": 0.92, "isotope": "87Sr", "quadrupole_coupling_size_MHz": 74.5, "highest_NQR_line_MHz": 11.5}, "Sr2": {"Vzz_1e21_V_per_m2": -7.19, "asymmetry": 0.57, "isotope": "87Sr", "quadrupole_coupling_size_MHz": 53.0, "highest_NQR_line_MHz": 8.6}, "Nb": {"Vzz_1e21_V_per_m2": 0.4, "asymmetry": 0.06, "Vzz_axis": "along a", "isotope": "93Nb", "quadrupole_coupling_size_MHz": 3.11, "highest_NQR_line_MHz": 0.519}, "N1": {"Vzz_1e21_V_per_m2": 1.89, "asymmetry": 0.79, "isotope": "14N", "quadrupole_coupling_size_MHz": 0.933, "highest_NQR_line_MHz": 0.883}, "N2": {"Vzz_1e21_V_per_m2": -1.41, "asymmetry": 0.77, "isotope": "14N", "quadrupole_coupling_size_MHz": 0.698, "highest_NQR_line_MHz": 0.658}, "F": {"Vzz_1e21_V_per_m2": -1.63, "asymmetry": 0.38}}}, "ground_state": {"method": "r²SCAN", "program": "dft", "energy_above_hull_meV_per_atom": 74, "magnetic_order": "ferromagnetic", "kind_of_order_is_decided_in_this_method": false}, "notes_on_the_results": {"notes": ["By Löwdin's projections, Nb's d orbitals hold 3.55 electrons, and dxy + dx²−y² − (dxz + dyz)/2 − dz² is −0.01, with z along the axis of Vzz. These counts move charge from anions to cations, so they compare only between sites with like neighbours, and to about 0.03 electron. A positive imbalance makes Vzz more positive, but uneven p orbitals, which aren't counted, often outweigh it.", "Where the asymmetry is near 1, Vzz's sign and axis say little.", "The remaining notes are on the crystal's structure and ground state.", "The magnetic order is undecided, since a rougher run with opposed spins, which are slight within the atomic spheres, ended near or below parallel spins and wasn't followed up.", "In r²SCAN, a gap as narrow as this crystal's is often half the real one, or less."]}, "run_times": {"this_property": ["r²SCAN single point with electric field gradients (12 atoms, 180 k-points, spin-polarised): 47 s on 4 vCPUs (AMD EPYC).", "r²SCAN single point (12 atoms, 180 k-points, spin-polarised): 54 s on 4 vCPUs (AMD EPYC).", "Together these used 6.7 vCPU-minutes."]}}